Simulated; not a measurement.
{"formula": "Sr3Al3Ge2SbO14", "space_group": "P321", "property": "point defect", "of": {"defect": "As on Ge's site"}, "method": {"name": "r²SCAN supercell at one k-point, searched from several starting structures in PBEsol, relaxed in VASP, given its energies by single points in our DFT code, corrected for its size, and set against HSE06's band edges", "program": "VASP 6.6.1 for the supercells' structures, with our DFT code for their energies, our DFT code for the band edges and the permittivity, and pydefect 0.10.1 for the correction", "known_error": "Twenty donors' levels were 0.15 eV from measured ones on average, but the seven deeper than 0.1 eV were 0.4 off and the worst 1.4; formation energies were 0.5 eV off for Schottky and Frenkel pairs, nearly all in halides, and a like calculation of neutral oxygen vacancies was 0.8 eV off. All those tests but the oxygen vacancies' had VASP's energies for the supercells, and not our DFT code's. The cells weren't relaxed again in our DFT code, which would usually change the energies only slightly. A capture's relaxation and emission peak are more sensitive to that."}, "notes": ["Charges from +1 to −1 were calculated, in a supercell of 69 atoms whose images lie 9.7 Å apart. There, at one mean-value k-point, away from Γ, VASP relaxed twelve defect structures with PBEsol, and then, with r²SCAN, the best at each charge that the defect held. A relaxation stops, often at its first step in the second functional, once it is predicted to gain under 4 meV more in the first or 8 meV in the second, and that gain is counted. One that runs out of steps may have up to 50 meV left. The size correction (after Kumagai and Oba) uses a static permittivity of 9.5 to 12.5 by axis.", "The remaining notes are on the crystal's structure and ground state.", "The gap in r²SCAN is typically 20 to 30% too narrow, by our tests."], "caution": "Some of these results are doubtful; see the notes after them.", "structure": {"cell": {"a": 8.311, "c": 5.051}, "sites": [["Sr", "3e", 0.4259, 0, 0], ["Al", "3f", 0.7512, 0, 0.5], ["Ge", "2d", "1/3", "2/3", 0.4771], ["Sb", "1a", 0, 0, 0], ["O", "2d", "1/3", "2/3", 0.8167], ["O", "6g", 0.0968, 0.2195, 0.7633], ["O", "6g", 0.1586, 0.6998, 0.334]], "relaxed_in": "r²SCAN", "starting_structure": "a calculated one from the Materials Cloud three-dimensional crystals database, as copied in the data set Massive Atomic Diversity"}, "values": {"host_band_gap_eV": 5.47, "stable_charges": [1, -1], "transition_levels": [{"charges": "+1/-1", "above_valence_band_eV": 4.14, "below_conduction_band_eV": 1.33}], "formation_energy_with_fermi_level_at_valence_band_top_eV": {"+1": -2.77, "0": 1.85, "-1": 5.51}, "formation_energy_with_fermi_level_in_mid_gap_eV": -0.03, "growth_for_these_energies": {"favours_the_defect": "most", "chemical_potentials_from_elements_at_0_K_eV": {"As": -0.23, "Ge": -1.46}, "in_equilibrium_with": ["solid Al₂O₃ from the Materials Project", "solid Al₄Sb₂O₉ (structure by analogy)", "solid Sr₃(AsO₄)₂ from the Materials Project"]}, "capture_of_a_carrier": {"charge_before": -1, "captures": "hole", "zero_phonon_line_eV": 3.66, "relaxation_energy_eV": 1.59, "mean_phonon_energy_meV": 54, "huang_rhys_factor": null, "classical_barrier_to_nonradiative_capture_eV": 0.67, "emission_peak_if_radiative_eV": 2.06, "emission_width_at_300_K_eV": 0.78}}, "ground_state": {"method": "r²SCAN", "program": "our DFT code", "energy_above_hull_meV_per_atom": 0, "magnetic_order": "none"}, "notes_on_the_results": {"notes": ["Aligned by the mean electrostatic potential, HSE06's valence-band top lies 0.83 eV below r²SCAN's, and its conduction-band bottom 0.30 eV above r²SCAN's, whose gap is 4.34 eV with the supercell's settings. These values leave out spin–orbit coupling, which hardly changes the ground state's gap. Unless it is said below, a deep level stays put while those edges move, so its depth changes by that edge's shift.", "The formation energies and levels are from single points in our DFT code with r²SCAN, at the same k-point, on the structures that VASP relaxed: the perfect cell's and the defect's at charges of +1, 0 and −1. The elements' energies are our DFT code's too, as the chemical potentials are. The structures, the spins, the orbitals that decide which states count and the relaxation that follows a capture are VASP's. So are r²SCAN's own gap and band edges above, and the energy by which the perfect crystal traps a carrier, which therefore compares only roughly with the energies here.", "The level (+1/−1) takes more than one electron at once (negative U), and there the charge 0 lies 0.48 eV higher.", "At a charge of +1, it has 4 O at 1.67 to 1.71 Å, where Ge had 4 O at 1.72 to 1.76 Å. At a charge of −1, it has 4 O at 1.75 to 2.03 Å, where Ge had 4 O at 1.72 to 1.76 Å, and lies 0.4 Å off the site, and one O atom has moved 1.4 Å off its site.", "At a charge of −1 the defect can capture a hole from the valence-band top, which frees 3.66 eV. The atoms then move, by 8.3 amu^½ Å in mass-weighted distance, and give 1.59 eV to phonons, so the emission peaks at 2.06 eV. Of that relaxation, 0.45 eV is the correction for the cell's size, mostly for the ions' polarisation beyond it. The motion and its forces are only those within the cell. By the forces that set off that motion, the phonons' mean energy is 54 meV, and so the Huang–Rhys factor is 30. That makes the band 0.69 eV wide at half its height in the cold, and 0.78 eV at 300 K. The two states' parabolas cross 0.67 eV up, which is the classical barrier to capture without light. Any error in HSE06's gap passes into these energies. This capture is at the level (0/−1), 3.66 eV above the valence-band top and 1.81 eV below the conduction-band bottom. That isn't among the levels above, since the state at a charge of 0 misses being stable by 0.48 eV where it comes nearest. In that state, with one unpaired electron and 93% of the atoms' spin on three O and one As, it has 4 O at 1.75 to 1.88 Å, where Ge had 4 O at 1.72 to 1.76 Å. Stiff modes rule the phonons' mean energy, and far softer ones the atoms' motion, so that Huang–Rhys factor can't be trusted. The hole is taken from its band's edge, though by this method it first traps itself in this crystal, by 0.85 eV, which would lower the zero-phonon line by as much. In our tests in GaN, this method's emission peaks were 0.15 to 0.9 eV too low.", "O₂ is taken as no richer than at 1000 K and 1 bar, and all else is at 0 K. With the Fermi level less than 2.77 eV above the valence-band top its energy is below zero, so it would form until it had pushed the Fermi level back.", "Only the nearest neighbours are listed, so longer bonds may be left out. HSE06 often makes so wide a gap too narrow, by a few tenths of an eV or, in the widest, by over 2 eV, so levels may lie further from one edge or both than is given, and one just inside the true gap may be missed. The edges' error also passes into the formation energies of charged states, and of those with a shallow or localised carrier."]}, "run_times": {"this_property": ["Our DFT code, r²SCAN single point (23 atoms, 36 k-points): 21 s on 4 vCPUs (Intel Xeon Platinum 8259CL).", "Our DFT code, HSE06 single point with band energies (23 atoms, 36 k-points, bands at 2 k-points): 74 s on 16 vCPUs (AMD EPYC).", "Our DFT code, r²SCAN single point with band energies (23 atoms, 72 k-points, bands at 4 k-points): 18 s on 4 vCPUs (AMD EPYC).", "Our DFT code, r²SCAN DFPT Γ-point phonons, permittivity and Born charges with their ground state (23 atoms, 36 k-points, further k-points of its own for the field's response): 71 s on 16 vCPUs (AMD EPYC).", "pydefect, finite-size charge corrections, 12 runs: 2 to 3 s each on 4 vCPUs (AMD EPYC), summing to 33 s.", "Our DFT code, r²SCAN single point, 4 runs (69 atoms, 1 k-point): from 34 s (charged cell) to 57 s on 4 vCPUs (Intel Xeon), summing to 3.0 min.", "Its runs, timed or not, include those on the perfect crystal, and any on an element, but not those behind its hull of competing phases."]}}